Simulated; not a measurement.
{"step": "HfH(cyclo[CCHCHCHCH])Cp(NH)Cl* → HfH(cyclo[CCHCHCHCH])(NH)Cl* + (Cp)*", "abbreviations": {"Cp": "cyclopentadienyl, C5H5"}, "face": "HfN(100)", "about": "Part of a network of reactions for the thermal atomic layer deposition of HfN on itself. The slab was cut from the crystal at rev-vdW-DF2's lattice (a = 4.529 Å), and is 6.9 Å thick, with its lowest 50% of atoms held and Hf and N outermost. In rev-vdW-DF2 it had the lowest surface energy of 6 endings with the film's own formula, of 6 low-index faces that aren't polar, each in its smallest cell. In rev-vdW-DF2's tests of this slab with Cl, CO and an adatom, a finer k-mesh than the energies' moved an energy of adsorption by up to 0.02 eV (1.1%), a wider cell (where the site was the same) by 0.01 eV (0.6%), and more held layers by 0.07 eV (3.0%), where the percentages are of those energies' mean size. Its low work function can bring the program's warning of density in the vacuum, but 7.5 Å more vacuum moved the energies of NH₃, NH₂ and Br by at most 0.001 eV (0.1% of their binding). Vibrations are taken on a rigid slab, so by the reduced mass the stretch of a bond to one of its N, other than H's, can be a quarter or more too low.", "method": "Plane-wave PAW DFT in our DFT code. rev-vdW-DF2 made the structures and vibrations, from starts that learned potentials proposed, and r²SCAN+rVV10, optB88-vdW and RPBE are single points on those structures. optB88-vdW is close kin to rev-vdW-DF2, so their agreement shows little, and RPBE has no dispersion, so it binds large fragments too weakly. A star marks what is adsorbed. Each fragment is alone in its cell on a clean face, where a film that grows is crowded and rough. Energies are electronic, with no zero-point energy unless they say so. The slab is Hf60N60, with its lowest 60 atoms held, in a cell of 1.54 nm² by 25 Å, with a dipole correction. Its k-mesh is 2×2 shifted for structures and 3×3 shifted for energies, which are extrapolated from a Gaussian smearing of 0.2 eV. Each energy had a search for lower electronic states. rev-vdW-DF2's also tested for a magnet, and the other methods have spin only where it found one. Wavenumbers are with the slab held still, so by the reduced mass the stretch of a bond to one of its atoms is too low, by up to about half where that atom is much the lighter. Reactants and products are each at their lowest found, and apart, from runs that aren't among those timed here. Atoms count as bonded within 1.22 times the sum of their covalent radii plus 0.1 Å, and hollows of different stacking aren't told apart.", "search": "The learned potential PET-MAD began 32 scans, and refined the lowest, which it also tried at 24 other places. Another learned potential climbed from 32 copies of the lowest tops. DFT tried 3 of the lowest paths, and a lower one may exist. Moves between sites and conformers are taken to be faster than the step. One calculator jumped between all these structures, which is the likely cause of any warning on its trajectory's energy.", "known_errors": ["Against 15 barriers of small molecules on Ru, Rh, Ir and NiAl, derived from measurements (three are those of functionals that match molecular beams, one of them RPBE), the mean absolute error was 0.41 eV (46% of the mean size) in rev-vdW-DF2, 0.50 (55%) in r²SCAN+rVV10, 0.35 (39%) in optB88-vdW and 0.16 (18%) in RPBE. On average rev-vdW-DF2 put the 7 from the gas 0.56 eV (77%) too low, the 5 splittings on the surface 0.29 eV (31%) too low and the 3 recombinations 0.28 eV (22%) too high. In rev-vdW-DF2, 29 differences between them of over 0.2 eV (0.87 on average) were 58% off, and 86% had the right sign. So rev-vdW-DF2 missed our pass mark (0.2 eV and 25%, with differences under 50% off and 85% right in sign). RPBE met it. Trends between faces are barely tested. No measured case had a halogen, a precursor or a large ligand, or was on Mo or a silicide.", "In all 26 whole reactions that were checked against tabulated enthalpies (of metal halides, carbonyls and RuO₄), all four methods put the way from the gaseous precursor to the film too far uphill, by a mean 1.6 to 1.9 eV a molecule (47% to 57% of the mean size). Their spread doesn't show this error, and how it's shared among the steps is unknown.", "A random 162 steps were searched again on PET-MAD alone, about three times as hard and from another seed. In rev-vdW-DF2 its top was over 0.1 eV lower (about 14% of a typical barrier) in 24, and that much higher in 11. Only 10 of the lower ones were converged saddles that lead to the products, and those were at most 0.5 eV lower.", "As a test of the program alone, VASP made r²SCAN+rVV10 single points on the same structures for 1099 steps of smaller fragments without spin. Its barriers differed from our DFT code's by a mean 0.004 eV (0.6% of their mean size), and by at most 0.03."], "outcome": "The top is a saddle that was converged on DFT's forces, with a negative curvature along its mode. DFT relaxations from its two sides gave the structures before and after it. Those could stop at 0.05 eV/Å, so either may be a shelf and no true minimum.", "top_above_the_reactants_eV": {"rev-vdW-DF2": 1.56, "r²SCAN+rVV10": 1.61, "optB88-vdW": 1.5, "RPBE": 1.71, "range": "0.21 eV, 13% of their mean size (0.11 eV without RPBE)"}, "reaction_energy_eV": {"rev-vdW-DF2": 0.01, "r²SCAN+rVV10": -0.01, "optB88-vdW": -0.02, "RPBE": 0.38, "range": "0.40 eV, 381% of their mean size (0.03 eV without RPBE)", "signs": "too near zero to tell"}, "rates": {"about": "By transition-state theory, at kT/h over the highest in free energy of the top and the two sides, with no tunnelling, diffusion or count of equivalent paths. Where two fragments meet, a constant is per site, and is to be multiplied by both coverages. The adsorbate's atoms vibrate harmonically on a rigid slab, with imaginary modes and those under 50 cm⁻¹ raised to that, which understates the entropy of what is loosely bound.", "°C": [200, 300, 400], "forward": {"rev-vdW-DF2_zero_point_change_to_the_top_eV": -0.1, "rev-vdW-DF2_prefactor_over_the_top_at_300_°C_per_s": "4.6e+12", "log10_rate_constant_per_s": {"rev-vdW-DF2": [-3.0, -0.2, 1.7], "r²SCAN+rVV10": [-3.5, -0.6, 1.4], "optB88-vdW": [-2.4, 0.3, 2.2], "RPBE": [-4.6, -1.5, 0.7], "range": [2.2, 1.8, 1.5], "range_without_RPBE": [1.1, 0.9, 0.8]}}, "backward": {"rev-vdW-DF2_zero_point_change_to_the_top_eV": 0.01, "rev-vdW-DF2_prefactor_over_the_top_at_300_°C_per_s": "1.4e+12", "log10_rate_constant_per_s": {"rev-vdW-DF2": [-4.5, -1.6, 0.5], "r²SCAN+rVV10": [-5.2, -2.2, 0.0], "optB88-vdW": [-4.2, -1.4, 0.6], "RPBE": [-2.1, 0.4, 2.1], "range": [3.1, 2.6, 2.1], "range_without_RPBE": [1.0, 0.8, 0.6]}}}, "in_rev-vdW-DF2": {"apart": {"HfH(cyclo[CCHCHCHCH])Cp(NH)Cl*": "Hf to 4 Hf and 1 N; C to 1 Hf (×2); Cl to 1 Hf; H to 1 Hf; N to 1 Hf", "HfH(cyclo[CCHCHCHCH])(NH)Cl*": "Hf to 4 Hf and 1 N; C to 1 Hf; Cl to 1 Hf; H to 1 Hf; N to 1 Hf", "(Cp)*": "C to 1 Hf (×2)"}, "along_the_path": {"before": {"eV_against_the_top_on_the_structures_mesh": -1.57, "parting_Hf1–C8_Å": 2.53, "bonded": "Hf to 4 Hf and 1 N; C to 1 Hf (×2); Cl to 1 Hf; H to 1 Hf; N to 1 Hf"}, "top": {"eV_against_the_top_on_the_structures_mesh": 0.0, "parting_Hf1–C8_Å": 2.8, "bonded": "Hf to 4 Hf and 1 N; C to 1 Hf (×2); Cl to 1 Hf; H to 1 Hf; N to 1 Hf"}, "after": {"eV_against_the_top_on_the_structures_mesh": -1.27, "parting_Hf1–C8_Å": 4.66, "bonded": "Hf to 4 Hf and 1 N; C to 1 Hf (×3); Cl to 1 Hf; H to 1 Hf; N to 1 Hf"}}, "at_the_top": {"bonds_to_the_slab_Å": {"Hf1–N(s)": [2.17], "Hf1–Hf(s)": [3.16, 3.18, 3.23, 3.3], "C2–Hf(s)": [2.78], "C12–Hf(s)": [2.36], "Cl21–Hf(s)": [2.58], "H22–Hf(s)": [1.89], "N23–Hf(s)": [2.05]}, "own_bonds_Å": {"C2–C4": 1.44, "C4–C6": 1.39, "Hf1–C8": 2.8, "C6–C8": 1.44, "C2–C10": 1.42, "C8–C10": 1.42, "Hf1–C12": 2.32, "C12–C13": 1.46, "C13–C15": 1.42, "C15–C17": 1.42, "C12–C19": 1.46, "C17–C19": 1.41, "Hf1–Cl21": 2.69, "Hf1–H22": 1.99, "Hf1–N23": 2.07}, "bader_charge_e": -2.14, "bader_charges_e": {"Hf1": 2.1, "C2": -0.23, "C4": -0.07, "C6": -0.05, "C8": -0.22, "C10": -0.05, "C12": -0.67, "C13": -0.18, "C15": -0.13, "C17": -0.11, "C19": -0.15, "Cl21": -0.73, "N23": -1.44}, "work_function_eV": {"clean": 2.87, "with_it": 3.73}, "d_band_centre_of_the_bonded_atoms_when_clean_eV": 1.44, "largest_move_of_a_slab_atom_Å": 0.33, "wavenumbers_cm-1": "54i 56 68 79 94 111 125 138 138 149 160 174 181 187 197 206 227 231 308 340 487 536 576 587 591 593 602 617 636 667 693 711 739 797 807 813 819 831 838 845 845 971 979 982 1013 1024 1033 1043 1084 1099 1107 1118 1221 1236 1314 1325 1337 1380 1390 1393 1435 1717 2952 3021 3055 3067 3068 3080 3095 3115 3133 3410", "structure_Å": "Hf1 0.00 0.00 2.24; C2 -0.52 -4.33 2.69; H3 -0.24 -5.38 2.50; C4 -1.82 -3.92 3.17; H5 -2.75 -4.47 3.05; C6 -1.68 -2.71 3.84; H7 -2.48 -2.14 4.31; C8 -0.29 -2.31 3.80; H9 0.18 -1.63 4.52; C10 0.41 -3.35 3.14; H11 1.49 -3.42 3.04; C12 -2.01 1.16 2.34; C13 -3.37 0.66 2.44; H14 -3.61 -0.41 2.46; C15 -4.27 1.69 2.80; H16 -5.31 1.57 3.08; C17 -3.52 2.90 2.88; H18 -3.90 3.87 3.21; C19 -2.17 2.59 2.59; H20 -1.33 3.28 2.67; Cl21 2.48 -1.00 2.54; H22 -1.27 -1.43 1.73; N23 1.03 1.80 2.19; H24 1.50 2.22 3.00; Hf(s) -1.83 1.30 -0.01; Hf(s) 1.34 2.10 0.19; Hf(s) -1.03 -1.88 -0.09; Hf(s) 2.16 -1.09 -0.01; N(s) 0.16 0.11 0.07; Hf(s) -0.23 -4.91 -0.01"}}, "notes": ["Whatever has over nine atoms other than H is in a wider cell than the rest. Each energy is taken against its own cell's clean slab."], "run_times": ["a search for a fragment's poses with the learned potential PET-MAD (144 atoms): 1,897 s on 16 vCPUs (Intel Xeon).", "a search for a step's saddles with the learned potential PET-MAD (144 atoms): 3,151 s on 16 vCPUs (Intel Xeon).", "rev-vdW-DF2 search for a saddle and its ends in our DFT code, with the learned potential PET-MAD choosing the steps (144 atoms): 4,987 s on 16 vCPUs (Intel Xeon).", "rev-vdW-DF2 relaxation of a slab in our DFT code (120 atoms): 125 s on 16 vCPUs (AMD EPYC).", "a run of our DFT code that needed more memory, 2 runs (120 to 144 atoms): 313 to 1,107 s each on 16 vCPUs (AMD EPYC, Intel Xeon).", "rev-vdW-DF2 single point on a slab in our DFT code, with a search for lower electronic states, 2 runs (120 to 144 atoms): 756 to 928 s each on 32 vCPUs (AMD EPYC, Intel Xeon).", "r²SCAN+rVV10 single point on a slab in our DFT code, with a search for lower electronic states, 2 runs (120 to 144 atoms): 899 to 920 s each on 16 vCPUs (Intel Xeon).", "optB88-vdW single point on a slab in our DFT code, with a search for lower electronic states, 2 runs (120 to 144 atoms): 219 to 514 s each on 16 vCPUs (AMD EPYC, Intel Xeon).", "RPBE single point on a slab in our DFT code, with a search for lower electronic states, 2 runs (120 to 144 atoms): 162 to 214 s each on 16 vCPUs (AMD EPYC, Intel Xeon).", "rev-vdW-DF2 single point on a slab in our DFT code, with a search for lower electronic states (120 atoms): 70 s on 16 vCPUs (AMD EPYC).", "searches for saddles and their ends with a learned potential, and not DFT (144 atoms): 38 s on one shared H100.", "rev-vdW-DF2 force constants of an adsorbate by finite differences in our DFT code, 4 runs (144 atoms): 1,805 to 4,957 s each on 16 vCPUs (AMD EPYC, Intel Xeon)."]}